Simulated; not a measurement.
{"formula": "GaSb", "space_group": "F-43m", "property": "the electronic and static permittivities, Born charges and optical vibrations at Γ", "method": {"name": "the dielectric response, starting from the crystal as relaxed in PBE0", "program": "our DFT code", "as_run": ["Our DFT code calculated the response to a field and the vibrations at Γ by perturbation theory in PBE0, for the relaxed crystal."], "in_general": "Perturbation theory gives the electronic permittivity and, except in most magnets, the Born charges. Where it can't take the ground state's functional, another stands in. Harmonic vibrations give the ions' part. Against measurements, r²SCAN's electronic permittivity was typically 5% off (HSE06's 2%), at worst 31% high or 66% low, and the top frequency 3%. Across 120 crystals, r²SCAN's static permittivity was typically 4% off below 20, and 21% above. Our DFT code gives the electrons' response and force constants. A repeat uses VASP. Our own scripts take slopes where runs give only forces or Berry phases, impose symmetry and sum rules, find the modes, and apply Gonze and Lee's formulas."}, "notes": ["Our DFT code calculated the response to a field and the vibrations at Γ by perturbation theory in PBE0, for the relaxed crystal."], "caution": "Some of these results are doubtful; see the notes after them.", "values": {"electronic_permittivity": null, "static_permittivity": null, "refractive_index": null, "birefringence": null, "lowest_optical_vibration_at_Γ_in_cm⁻¹": null, "highest_vibration_at_Γ_without_the_longitudinal_shift_in_cm⁻¹": null, "highest_vibration_at_Γ_with_the_longitudinal_shift_in_cm⁻¹": null}, "structure": {"cell": {"a": 6.131}, "sites": [["Ga", "4a", 0, 0, 0], ["Sb", "4c", 0.25, 0.25, 0.25]], "relaxed_in": "PBE0", "starting_structure": "a calculated one from the Materials Project"}, "notes_on_the_results": {"notes": ["This tool's values are printed only as calculated, and are too unsure to count as results. The response to a field didn't converge with the k-points of our usual mesh, nor with those of a finer one.", "Electronic permittivity ε∞, with the ions held: 12.78. Well below the gap and above the vibrations, the mean gives a refractive index of 3.575.", "Born charges in e, as means over directions: Ga +1.82, Sb −1.82.", "Static permittivity, with the ions free and the cell held: 14.0. The ions' part comes from the vibration at 228 cm⁻¹, whose kinetic energy is 64% Ga and 36% Sb.", "Optical vibrations at Γ, without the longitudinal shift, in cm⁻¹: 228* (×3). Those marked * are infrared-active. With the field that a long polar wave brings, the highest frequency in any direction is 238 cm⁻¹."], "on_the_method": {"caveats": ["This tool's values are printed only as calculated, and are too unsure to count as results."]}}, "run_times": {"this_calculation": ["Our DFT code, PBE0 DFPT Γ-point phonons with their ground state (2 atoms, 9×9×9 k-mesh): 80 s on 32 vCPUs (AMD EPYC).", "Our DFT code, PBE0 single point (2 atoms, 5×5×5 k-mesh): 4 s on 16 vCPUs (Intel Xeon).", "Our DFT code, PBE0 DFPT permittivity and Born charges with their ground state, 2 runs (2 atoms): 15 s (5×5×5 k-mesh) and 73 s (8×8×8 k-mesh) on 16 vCPUs (Intel Xeon).", "Together these used 67 vCPU-minutes."]}}